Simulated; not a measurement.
{"formula": "Y3ScSe6", "space_group": "R-3", "property": "effective masses", "method": {"name": "r²SCAN+rVV10 without spin–orbit coupling or phonons, as the bare bands' conductivity masses, averaged over each edge's carriers at 300 K", "program": "The DFT code and BoltzTraP2 26.3.1", "known_error": "In our tests against HSE06 with spin–orbit coupling, r²SCAN's mean masses were 8% off for the electrons of 12 semiconductors and 13% off for the holes of nine, which were mostly too light."}, "notes": ["A carrier's mass is the harmonic mean over directions.", "The distance to the next band is the least at one k-point, among the states within 0.1 eV of the edge.", "Spin–orbit coupling splits a degenerate valence top, and can make the holes' density-of-states mass lighter.", "Coordinates of k are in the reciprocal axes of the conventional cell.", "The remaining notes are on the crystal's structure and ground state.", "The gap in r²SCAN+rVV10 is typically 20 to 30% too narrow, by our tests."], "values": {"electron_mass_mₑ": 2.1, "electron_masses_by_direction_mₑ": {"in the ab plane": 2.8, "along c": 1.5}, "electron_density_of_states_mass_mₑ": 6.4, "effective_density_of_conduction_states_at_300_K_per_cm3": 4.1e+20, "conduction_bottom_at": "near k = (0.56, −0.28, 0.17)", "distance_to_the_next_conduction_band_eV": 0.0, "hole_mass_mₑ": 0.93, "hole_masses_by_direction_mₑ": {"in the ab plane": 0.88, "along c": 1.1}, "hole_density_of_states_mass_mₑ": 1.5, "effective_density_of_valence_states_at_300_K_per_cm3": 4.8e+19, "valence_top_at": "Γ", "distance_to_the_next_valence_band_eV": 0.0}, "structure": {"cell": {"a": 11.706, "c": 13.979}, "sites": [["Y", "18f", 0.0534, 0.2726, 0.2001], ["Sc", "3a", 0, 0, 0], ["Sc", "3b", 0, 0, 0.5], ["Se", "18f", 0.0176, 0.2027, 0.396], ["Se", "18f", 0.0323, 0.1931, 0.8826]], "relaxed_in": "r²SCAN+rVV10", "starting_structure": "a calculated one from the Alexandria database"}, "ground_state": {"method": "r²SCAN+rVV10", "program": "dft", "energy_above_hull_meV_per_atom": 42, "magnetic_order": "none"}, "notes_on_the_results": {"notes": ["Two bands meet at the valence top, to within 5 meV."]}, "run_times": {"this_property": ["r²SCAN+rVV10 single point with band energies, 6 runs (20 atoms, 3×3×3 k-mesh): from 10 s (bands at 20 k-points) to 76 s (bands at 320 k-points) on 16 vCPUs (AMD EPYC), summing to 4.8 min.", "r²SCAN+rVV10 single point with band energies (20 atoms, 3×3×3 k-mesh, bands at 1 k-point): 14 s on 4 vCPUs (AMD EPYC).", "BoltzTraP2, band interpolation and Boltzmann transport (20 atoms, 9 bands, 569 irreducible k-points): 9 s on 4 vCPUs (Intel Xeon).", "Together these used 78 vCPU-minutes."]}}